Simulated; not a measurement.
{"fragment": "Al(C2H5)3I", "formula": "AlC6H15I", "face": "γ-TiAl(110)", "about": "Part of a network of reactions for the thermal atomic layer deposition of TiAl on itself. The slab was cut from the crystal at rev-vdW-DF2's lattice (a = 2.808, c = 4.064 Å), and is 8.4 Å thick, with its lowest 57% of atoms held and Al outermost. Its indices are those of the usual four-atom cell, whose a is √2 times that one. In rev-vdW-DF2 it had the lowest surface energy, by only 1 to 3%, of 8 endings of 5 low-index faces that aren't polar, each in its smallest cell, at chemical potentials midway between those of the film's equilibria with its two neighbouring solids. In rev-vdW-DF2's tests of this slab with Cl, CO and an adatom, a finer k-mesh than the energies' moved an energy of adsorption by up to 0.02 eV (1.3%), a wider cell (where the site was the same) by 0.02 eV (1.4%), and more held layers by 0.09 eV (6.0%), where the percentages are of those energies' mean size. The film is taken to be this form of the crystal, though it may grow in another, or be amorphous. The clean slab has no moment in rev-vdW-DF2, but r²SCAN+rVV10 has a magnetic state that is 5 meV an atom lower, which isn't used.", "method": "Plane-wave PAW DFT. rev-vdW-DF2 made the structures and vibrations, from starts that learned potentials proposed, and r²SCAN+rVV10, optB88-vdW and RPBE are single points on those structures. optB88-vdW is close kin to rev-vdW-DF2, so their agreement shows little, and RPBE has no dispersion, so it binds large fragments too weakly. A star marks what is adsorbed. Each fragment is alone in its cell on a clean face, where a film that grows is crowded and rough. Energies are electronic, with no zero-point energy unless they say so. The slab is Al48Ti36, with its lowest 48 atoms held, in a cell of 1.37 nm² by 30 Å, with a dipole correction. Its k-mesh is 2×2 shifted for structures and 3×3 for energies, which are extrapolated from a Gaussian smearing of 0.2 eV. Each energy had a search for lower electronic states. rev-vdW-DF2's also tested for a magnet, and the other methods have spin only where it found one. Free molecules and solids were relaxed in rev-vdW-DF2 too, in cells and meshes of their own, and each method has one cutoff for them and the slab. Atoms count as bonded within 1.22 times the sum of their covalent radii plus 0.1 Å, and hollows of different stacking aren't told apart. Wavenumbers are with the slab held still, so by the reduced mass the stretch of a bond to one of its atoms is too low, by up to about half where that atom is much the lighter.", "search": "The learned potential PET-MAD relaxed 112 starts, which were made by docking it at random sites. It then tried 96 changes to the lowest. Another learned potential relaxed 144 more starts. DFT relaxed 5 of the proposed structures.", "known_errors": ["Against 9 binding energies of H, O and small molecules on Ru, Rh and Ir, derived from measurements, the mean absolute error was 0.33 eV (29% of the mean size) in rev-vdW-DF2, 0.49 (43%) in r²SCAN+rVV10, 0.33 (29%) in optB88-vdW and 0.29 (25%) in RPBE. In rev-vdW-DF2, all of them were too strong. RPBE's error is mostly that of NH₃ and two alkanes, which it binds too weakly or not at all. In rev-vdW-DF2, 7 differences between them of over 0.2 eV (0.61 on average) were 25% off, and 100% had the right sign. So rev-vdW-DF2 missed our pass mark (0.2 eV and 25%, with differences under 50% off and 85% right in sign). Trends between faces are barely tested. No measured case had a halogen, a precursor or a large ligand, or was on Mo or a compound.", "In all 26 whole reactions that were checked against tabulated enthalpies (of metal halides, carbonyls and RuO₄), all four methods put the way from the gaseous precursor to the film too far uphill, by a mean 1.6 to 1.9 eV a molecule (47% to 57% of the mean size). Their spread doesn't show this error, and how it's shared among the steps is unknown.", "A random 75 early fragments were searched again, about three times as hard and from another seed. In rev-vdW-DF2 that found a state over 0.1 eV lower (3% of a mean formation energy) in 6 of them, by at most 0.8 eV. The larger ones among them had had about 50 to 65 starts on PET-MAD, where later ones have 112."], "first_starts_that_became_something_else_on_PET-MAD": {"Al(C2H5)2* + C2H5* + I*": 28, "Al(C2H5)* + 2 C2H5* + I*": 5, "Al(C2H5)3* + I*": 5, "Al(C2H5)2I* + C2H5*": 1}, "formation_energy_eV": {"reaction": "Al(solid) + 6 CH4(g) + HI(g) → Al(C2H5)3I* + 5 H2(g)", "rev-vdW-DF2": 2.0, "r²SCAN+rVV10": 2.36, "optB88-vdW": 1.6, "RPBE": 3.81, "range": "2.21 eV, 90% of their mean size (0.76 eV without RPBE)", "signs": "agree"}, "in_rev-vdW-DF2": {"bonded": "C to 1 Al; I to 1 Al", "bonds_to_the_slab_Å": {"C2–Al(s)": [2.44], "I23–Al(s)": [2.76]}, "own_bonds_Å": {"Al1–C2": 2.05, "C2–C5": 1.53, "Al1–C9": 1.98, "C9–C12": 1.54, "Al1–C16": 1.98, "C16–C19": 1.54, "Al1–I23": 2.81}, "bader_charge_e": -0.84, "bader_charges_e": {"Al1": 2.22, "C2": -0.75, "C5": 0.01, "C9": -0.65, "C12": 0.03, "C16": -0.65, "C19": 0.03, "I23": -0.74}, "work_function_eV": {"clean": 4.29, "with_it": 4.64}, "largest_move_of_a_slab_atom_Å": 0.2, "poses_and_their_eV_above_it_on_the_structures_mesh": [["I to 1 Al", 0.0], ["C to 1 Al; I to 1 Al", 0.0], ["C to 1 Al; I to 1 Al", 0.04]], "structure_Å": "Al1 0.00 0.00 4.16; C2 1.29 0.05 2.57; H3 1.00 -0.90 2.08; H4 0.91 0.95 2.06; C5 2.72 0.13 3.11; H6 2.85 1.02 3.74; H7 3.51 0.18 2.33; H8 2.95 -0.75 3.73; C9 0.06 -1.78 5.03; H10 -0.85 -1.92 5.64; H11 0.90 -1.80 5.75; C12 0.21 -2.95 4.04; H13 1.16 -2.88 3.47; H14 -0.60 -2.96 3.29; H15 0.21 -3.93 4.53; C16 -0.04 1.77 5.06; H17 0.81 1.83 5.76; H18 -0.94 1.84 5.69; C19 0.01 2.96 4.08; H20 -0.04 3.93 4.60; H21 -0.83 2.93 3.37; H22 0.93 2.96 3.49; I23 -2.52 -0.06 2.93; Al(s) 1.63 0.02 0.16; Al(s) -2.29 0.02 0.18"}, "run_times": ["a search for a fragment's poses with the learned potential PET-MAD (107 atoms): 959 s on 16 vCPUs (AMD EPYC).", "relaxations with a learned potential, and not DFT (107 atoms): 49 s on one shared H100.", "rev-vdW-DF2 relaxation of a slab, 6 runs (84 to 107 atoms): 24 to 526 s each on 16 vCPUs (AMD EPYC, Intel Xeon).", "rev-vdW-DF2 single point on a slab, with a search for lower electronic states, 4 runs (84 to 107 atoms): 24 to 1,390 s each on 16 vCPUs (AMD EPYC, Intel Xeon).", "r²SCAN+rVV10 single point on a slab, with a search for lower electronic states, 2 runs (84 to 107 atoms): 163 to 224 s each on 16 vCPUs (AMD EPYC, Intel Xeon).", "optB88-vdW single point on a slab, with a search for lower electronic states, 2 runs (84 to 107 atoms): 51 to 158 s each on 16 vCPUs (AMD EPYC, Intel Xeon).", "RPBE single point on a slab, with a search for lower electronic states, 2 runs (84 to 107 atoms): 49 to 134 s each on 16 vCPUs (AMD EPYC, Intel Xeon).", "rev-vdW-DF2 force constants of an adsorbate by finite differences in the DFT code, 4 runs (107 atoms): 665 to 1,753 s each on 16 vCPUs (AMD EPYC, Intel Xeon)."]}